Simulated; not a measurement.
{"formula": "Sc10Ge3Sb3", "space_group": "P-62m", "property": "Mössbauer parameters", "of": {"nucleus": "121Sb"}, "method": {"name": "r²SCAN", "program": "dft", "known_error": "In our tests its isomer shifts missed 16 measured ones by 0.5 mm/s on average, and its quadrupole couplings missed 83 measured ones of various elements, three of them Sb's, by 10% in the median."}, "notes": ["The parameters are for atoms at rest. Velocities are for the γ ray of 37.13 keV. The coupling is eQVzz, for the ground level's tabulated quadrupole moment Q of −543 mb (Stone, IAEA, INDC(NDS)-0833, 2021).", "The isomer shift is against InSb, from the density at the nucleus by a straight line that is fitted to the measured shifts of 16 sites. In our tests that line put InSb itself at +0.47 mm/s, and not at zero. How well it ranks similar crystals hasn't been tested.", "Spin–orbit coupling is left out, which can move the gradients at and beside Sb. In our tests it moved some heavy elements' by next to nothing, and Bi's in Bi₂Se₃ by over half."], "structure": {"cell": {"a": 8.188, "c": 5.923}, "sites": [["Sc", "3f", 0.2435, 0, 0], ["Sc", "3g", 0.7585, 0, 0.5], ["Sc", "4h", "1/3", "2/3", 0.2406], ["Ge", "3f", 0.6134, 0, 0], ["Sb", "3g", 0.3937, 0, 0.5]], "relaxed_in": "r²SCAN", "starting_structure": "a calculated one from the Alexandria database"}, "values": {"sites": {"Sb": {"isomer_shift_mm_per_s": 1.72, "quadrupole_coupling_mm_per_s": -4.6, "Vzz_1e21_V_per_m2": 10.5, "asymmetry": 0.09, "Vzz_axis": "along c"}}}, "ground_state": {"method": "r²SCAN", "program": "dft", "energy_above_hull_meV_per_atom": 30, "magnetic_order": "none"}, "notes_on_the_results": {"notes": ["By Löwdin's projections, Sb's valence shell holds 1.53 s and 4.00 p electrons, of which the p orbital along the axis of Vzz holds 1.29 electrons, and the two across it 1.36 each on average. These counts move charge from anions to cations, so they compare only between sites with like neighbours, and to about 0.03 electron. In our tests an imbalance of under 0.2 electron followed the gradient poorly. In a few test crystals an s electron was worth about −19 mm/s of shift, and a p electron +1."]}, "run_times": {"this_property": ["r²SCAN single point with electric field gradients (16 atoms, 704 k-points): 26 s on 16 vCPUs (AMD EPYC).", "r²SCAN single point with electric field gradients (16 atoms, 324 k-points): 50 s on 4 vCPUs (AMD EPYC).", "r²SCAN single point (16 atoms, 324 k-points): 74 s on 4 vCPUs (AMD EPYC).", "Together these used 15 vCPU-minutes."]}}